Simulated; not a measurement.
{"defect": "Si in place of C (an antisite)", "place": "2.1 Å into the 4H-SiC from interface 2, 4H-SiC(11-20) under nitrided SiO₂", "stack": "nitrided SiO₂ on 4H-SiC(11-20)", "series": ["Si on the C site of 4H-SiC in a stack of nitrided SiO₂ on 4H-SiC(11-20), by its depth at interface 2, 4H-SiC(11-20) under nitrided SiO₂"], "model": "The clean cell has 251 atoms and is 10.7 × 10.1 Å in the plane. It repeats 15 Å of 4H-SiC and 12 Å of amorphous SiO₂, with no vacuum. In the plane the 4H-SiC has r²SCAN's lattice constant (a = 3.078 Å). The film is one small, fully bonded network of about 2.3 g/cm³, which stands in for the glass. Each face has seven Si–O and one C–Si bonds to the film, with six threefold N atoms in place of C. The cell is one of 48 networks that were annealed by switching bonds under a model of springs, with four H atoms on chosen sorts of site. The learned potential PET-MAD relaxed the lowest, and r²SCAN chose among eight for a low energy, a clean gap, a small field in the channel and a usual density. The cell was aged until 47 anneals and pushes with PET-MAD proposed nothing that r²SCAN put 0.01 eV lower. r²SCAN then relaxed its atoms and its period. A real interface has many local structures, and this is only one.", "method": "Plane-wave PAW DFT in our DFT code, with waves that fade out about a cutoff of 510 eV and end at 561, the one k-point (¼, ¼, ¼) and 0.01 eV of Gaussian smearing. The meta-GGA r²SCAN and the screened hybrid HSE06 each relaxed all the atoms, at a fixed lattice. The learned potential PET-MAD, which knows no charge, relaxed 54 starts near this site and proposed 17 forms. Rough neutral single points, and then the relaxed states' orbitals, suggested which charges could be stable with the Fermi level between about -0.2 and 3.4 eV on HSE06's scale below. No charge past ±4 was tried, nor past ±2 in a cell that differs from the clean one only by an O atom or an added H. r²SCAN relaxed the likeliest forms, and some that were built by rule, with the charge +4, +3, +2, +1 or 0. In each charge that it held, it also relaxed any new form among the lowest two that another learned potential found from those forms and 32 or more distortions. That search had two rounds, whose starts and forms are counted together, repeats included. The second had more and other distortions, and handed up to twice as many forms to r²SCAN. HSE06 relaxed the lowest of them and further starts, with the charge +2, +1 or 0. Each charge's lowest state was then solved again, in every functional, with a free spin and a search for lower electronic states. A charge counts only if it stays at the defect. Its periodic images are removed by this study's own solution of Komsa and Pasquarello's model, with a Gaussian charge and a fitted dipole between layers of calculated permittivity, lined up at the far atoms. As a check, HSE06 relaxed each state again in a cell of twice the area, without that search. A layer's band edges are calculated apart, in the same functional on a k-mesh, and lined up by the potential at its inner atoms. They are the bulk material's, and lack a thin layer's confinement, though a monolayer's are those of the lone sheet. A crystal's have r²SCAN's shift from spin–orbit coupling, which nothing else has, and a glass's lie in the tails of its bands. No energy has vibrations or temperature.", "known_errors": "Against 10 measured levels of dangling bonds at Si and SiC under SiO₂, HSE06 was 0.58 eV off on average (28% of the gap). That failed our check, as it did no better between like cases than predicting no change. On Si its +1/0 levels were on average 0.31 eV too low (28%), and its 0/−1 levels 0.13 eV too high (12%). On SiC those of a C adatom over a second-layer C, which may not be the measured centre, were 2.01 eV too high (62%). On the hollow site, which was tried afterwards, its +1/0 level was 0.43 eV too low (13%), and its 0/−1 level 0.92 eV too high (28%). Against 46 measured levels of main-group defects in bulk crystals, placed in the middle of such stacks' channels, HSE06 gave a value for 43, and was 0.13 eV off on average (7% of the gap). That missed our marks, but beat predicting no change between like cases. Against 24 measured levels of transition metals placed likewise, HSE06 was 0.18 eV off on average (13% of the gap). That passed our check. Against 9 measured levels in insulators, which are less surely assigned, HSE06 gave a value for 7, and was 0.54 eV off on average (8% of the insulator's calculated gap), mostly too low. That missed our marks, but beat predicting no change between like cases. Against 36 measured valence offsets at insulators, HSE06 was 0.73 eV off on average (36% of their size), mostly too low. That missed our marks, but beat predicting no change between like cases. HSE06's isotropic hyperfine couplings were a median of 22% from 9 measured ones. That missed our marks, but beat predicting no change between like cases. A 4×4 k-mesh moved r²SCAN's formation energies of seven defects by up to 0.03 eV (about 1%) in a stack on Si that is 12 Å wide, and a Si vacancy's by 0.18 eV (about 5%) in one of 11 Å. The search for forms had one round unless the method says two, and it can miss a lower one, above all in a glass. After one round, a harder search put some charge over 0.1 eV lower in r²SCAN in 18 of 70 random defects, by 0.55 eV on average (19% of those formation energies) and up to 1.3. After two, a third round did so in 8 of 50 others, by 0.47 eV on average (23% of those formation energies) and up to 1.0. A state with fewer than two unpaired electrons had our DFT code's light search for lower electronic states, and its standard one lowered none of 180 such states. In 139 defects, VASP's r²SCAN levels on the same structures differed by 0.02 eV on average (0.8% of the first layer's HSE06 gap).", "conventions": "Edges, levels and orbitals count from each functional's own valence edge of 4H-SiC, where that layer comes nearest to the defect. A formation energy has the Fermi level there, and exchanges atoms with Si and graphite. A solid element has its r²SCAN structure, a dense k-mesh, and no spin unless it's Cr, Mn, Fe, Co or Ni. Atoms keep their numbers in the clean stack. The near atoms' places count from the defect's centre, with z across the layers. Each is at its periodic image nearest that, so a bond may cross the cell's edge. An IAO charge is an atom's charge in our DFT code's intrinsic atomic orbitals. A distortion includes any shift of whole layers against each other, which so small a cell can exaggerate.", "the_site_in_the_clean_stack_in_HSE06": {"atoms": [{"atom": "C22", "bonds_angstrom": ["Si 1.870", "Si 1.873", "Si 1.897", "Si 1.897"], "bond_angles_degrees": [104.3, 109.7, 109.7, 110.0, 110.4, 112.6], "iao_charge": -1.1}]}, "band_edges_eV": {"HSE06": {"4H-SiC": {"valence": 0.0, "conduction": 3.13}, "amorphous SiO₂": {"valence": -2.6, "conduction": 4.88}}, "HISS": {"4H-SiC": {"valence": 0.0, "conduction": 3.67}, "amorphous SiO₂": {"valence": -2.97, "conduction": 5.57}}, "TASK": {"4H-SiC": {"valence": 0.0, "conduction": 2.96}, "amorphous SiO₂": {"valence": -2.42, "conduction": 6.07}}, "r²SCAN": {"4H-SiC": {"valence": 0.0, "conduction": 2.6}, "amorphous SiO₂": {"valence": -2.16, "conduction": 4.2}}, "G₀W₀ from HSE06, in the bulk crystal, on HSE06's scale, with no like correction to the defect's levels": {"known_error": "G₀W₀'s edges aren't shown to be better than the hybrids'. It has no vertex terms or vibrations, its gap of Si is 1.41 eV, or 26% over the 1.12 measured at room temperature, and a start from r²SCAN made seven crystals' gaps 6 to 15% narrower.", "4H-SiC": {"valence": -0.68, "conduction": 3.01}}}, "lowest held charges as the Fermi level rises through the gap of 4H-SiC": {"HSE06": ["+2", "+1", "0"], "HISS": ["+2", "+1", "0"], "TASK": ["0"], "r²SCAN": ["0"]}, "charge_transition_levels": [{"charges": "+2/+1", "eV": {"HSE06": 0.0, "HISS": 0.25, "TASK": -0.75, "r²SCAN": -0.52}, "against 4H-SiC": {"in the gap": ["HSE06", "HISS"], "under the valence edge": ["TASK", "r²SCAN"]}, "in_HSE06": {"both_charges_can_be_the_lowest": true, "mass_weighted_distortion_angstrom_root_u": 6.5, "note": "The two charges differ in their bonds, so the distortion and any relaxation energy include that rebonding, which may have a barrier.", "from the edges of 4H-SiC, eV": {"over_valence": 0.0, "under_conduction": 3.13}, "from the edges of amorphous SiO₂, eV": {"over_valence": 2.6, "under_conduction": 4.87}, "at the fixed atoms of charge +2": {"vertical_level_eV": 2.26, "relaxation_energy_eV": 2.25}, "eV in a cell of twice the area": -0.13}}, {"charges": "+1/0", "eV": {"HSE06": 0.28, "HISS": 0.49, "TASK": -0.07, "r²SCAN": 0.0}, "against 4H-SiC": {"in the gap": ["HSE06", "HISS", "r²SCAN"], "under the valence edge": ["TASK"]}, "in_HSE06": {"both_charges_can_be_the_lowest": true, "mass_weighted_distortion_angstrom_root_u": 1.5, "from the edges of 4H-SiC, eV": {"over_valence": 0.28, "under_conduction": 2.85}, "from the edges of amorphous SiO₂, eV": {"over_valence": 2.88, "under_conduction": 4.6}, "at the fixed atoms of charge +1": {"vertical_level_eV": 0.96, "relaxation_energy_eV": 0.68}, "at the fixed atoms of charge 0": {"vertical_level_eV": -0.15, "relaxation_energy_eV": 0.43}, "eV in a cell of twice the area": 0.28}}], "U = E(q+1) + E(q−1) − 2E(q), in eV, by q": {"+1": {"HSE06": 0.28, "HISS": 0.24, "TASK": 0.68, "r²SCAN": 0.52}}, "charge_states": [{"charge": "+2", "formation_energy_eV": {"HSE06": 3.91, "HISS": 3.62, "r²SCAN": 4.81}, "in_HSE06": {"net_spin_moment_mu_B": 0, "atoms": [{"atom": "Si252", "bonds_angstrom": {"O213": 1.979, "Si17": 2.186, "Si21": 2.191, "Si35": 2.302}, "bond_angles_degrees": [99.1, 102.0, 102.4, 104.1, 107.0, 139.3], "iao_charge": 0.19}], "new_bonds_angstrom": {"Si3–O226": 1.9, "Si17–Si252": 2.19, "Si21–Si252": 2.19, "Si35–Si252": 2.3, "O213–Si252": 1.98}, "largest_move_of_a_host_atom_angstrom": {"within 5 Å": 1.04, "beyond": 0.29}, "localised_orbitals": [{"eV": 2.03, "spin": "both", "filling": 0.0, "share_on_the_near_atoms": 0.74, "largest_shares": {"Si252": 0.2, "Si3": 0.2, "O213": 0.1, "O226": 0.05}}], "included_correction_for_periodic_images_eV": 0.23, "near_atoms_angstrom": {"Si252": [0.07, 0.01, -0.26], "Si17": [-1.98, 0.73, -0.02], "Si35": [1.07, 0.75, 1.67], "Si21": [0.02, -2.16, 0.03], "O213": [0.37, 0.06, -2.22], "Si3": [1.68, 1.12, -2.02], "N4": [1.09, 2.51, -1.22], "N10": [2.77, 0.03, -1.29], "C34": [-2.64, 0.04, 1.59], "C54": [0.06, 0.03, 3.09], "C40": [-0.87, -2.53, 1.59], "C18": [-1.75, 2.59, 0.05], "C28": [1.84, -2.53, 0.08], "Si25": [0.05, 3.14, 0.1], "N2": [-2.82, 0.01, -1.38], "C8": [-0.87, -2.58, -1.61], "C42": [2.78, 0.05, 1.62]}}, "change of HSE06's formation energy in a cell of twice the area, eV": 0.1, "higher_forms_without_the_electronic_search": {"r²SCAN": [{"eV_higher": 0.04, "net_spin_moment_mu_B": 0, "new_bonds_angstrom": {"Si3–O226": 1.92, "Si17–Si252": 2.18, "Si21–Si252": 2.19, "Si35–Si252": 2.29, "O213–Si252": 2.04}}, {"eV_higher": 0.54, "net_spin_moment_mu_B": 0, "new_bonds_angstrom": {"Si3–Si252": 2.2, "C8–Si252": 2.1, "Si17–Si252": 2.16, "Si21–Si252": 2.28, "Si35–Si252": 2.42}, "broken_bonds_angstrom": {"Si7–C8": 3.11}}]}}, {"charge": "+1", "formation_energy_eV": {"HSE06": 3.92, "HISS": 3.87, "r²SCAN": 4.29}, "in_HSE06": {"net_spin_moment_mu_B": 1, "atoms": [{"atom": "Si252", "bonds_angstrom": {"Si21": 2.165, "Si17": 2.165, "Si35": 2.194, "Si3": 2.288}, "bond_angles_degrees": [101.9, 109.7, 109.8, 110.9, 111.7, 112.3], "iao_charge": -0.16}], "new_bonds_angstrom": {"Si3–Si252": 2.29, "Si17–Si252": 2.17, "Si21–Si252": 2.17, "Si35–Si252": 2.19}, "largest_move_of_a_host_atom_angstrom": {"within 5 Å": 0.4, "beyond": 0.17}, "hirshfeld_spins": {"Si252": 0.28, "Si3": 0.16, "N10": 0.11, "O213": 0.08}, "hyperfine_couplings_MHz": [{"atom": "Si3", "isotope": "Si-29", "isotropic": -83.8, "principal_values": [-123.5, -64.2, -63.8]}, {"atom": "Si252", "isotope": "Si-29", "isotropic": 1.9, "principal_values": [-111.4, 58.1, 59.0]}, {"atom": "O213", "isotope": "O-17", "isotropic": -27.2, "principal_values": [-57.1, -12.5, -12.0]}, {"atom": "C34", "isotope": "C-13", "isotropic": 12.4, "principal_values": [6.8, 7.0, 23.3]}], "localised_orbitals": [{"eV": 0.7, "spin": "down", "filling": 0.0, "share_on_the_near_atoms": 0.86, "largest_shares": {"Si252": 0.29, "Si3": 0.14, "N10": 0.1, "O213": 0.07}}], "included_correction_for_periodic_images_eV": 0.07, "near_atoms_angstrom": {"Si252": [-0.01, -0.04, 0.07], "Si17": [-2.03, 0.74, -0.01], "Si21": [0.01, -2.2, 0.01], "Si3": [1.21, 0.8, -1.67], "Si35": [1.07, 0.76, 1.81], "O213": [0.38, -0.04, -2.78], "N10": [2.68, -0.01, -1.26], "N4": [1.09, 2.48, -1.3], "Si25": [0.07, 3.12, 0.05], "C34": [-2.67, 0.03, 1.61], "C18": [-1.75, 2.59, 0.06], "C28": [1.83, -2.54, 0.1], "C40": [-0.89, -2.56, 1.6], "N2": [-2.83, 0.02, -1.37], "C8": [-0.87, -2.57, -1.65], "C54": [0.04, 0.03, 3.19], "C42": [2.78, 0.04, 1.66]}}, "change of HSE06's formation energy in a cell of twice the area, eV": -0.03, "higher_forms_without_the_electronic_search": {"r²SCAN": [{"eV_higher": 0.73, "net_spin_moment_mu_B": 1, "new_bonds_angstrom": {"Si17–Si252": 2.18, "Si21–Si252": 2.18, "Si35–Si252": 2.29, "O213–Si252": 1.84}}, {"eV_higher": 1.67, "net_spin_moment_mu_B": 1, "new_bonds_angstrom": {"Si3–O206": 1.9, "Si3–Si252": 2.24, "N10–Si252": 1.91, "Si17–Si252": 2.57, "Si21–Si252": 2.24, "Si35–Si252": 2.24}, "broken_bonds_angstrom": {"Si3–N10": 3.03}}]}}, {"charge": "0", "formation_energy_eV": {"HSE06": 4.2, "HISS": 4.36, "r²SCAN": 4.29}, "in_HSE06": {"net_spin_moment_mu_B": 0, "atoms": [{"atom": "Si252", "bonds_angstrom": {"Si17": 2.144, "Si21": 2.158, "Si3": 2.161, "Si35": 2.184}, "bond_angles_degrees": [104.6, 108.4, 108.8, 110.0, 110.8, 114.0], "iao_charge": -0.35}], "new_bonds_angstrom": {"Si3–Si252": 2.16, "Si17–Si252": 2.14, "Si21–Si252": 2.16, "Si35–Si252": 2.18}, "largest_move_of_a_host_atom_angstrom": {"within 5 Å": 0.35, "beyond": 0.14}, "localised_orbitals": [{"eV": 0.01, "spin": "both", "filling": 1.0, "share_on_the_near_atoms": 0.75, "largest_shares": {"Si252": 0.21, "Si3": 0.1, "N10": 0.06, "Si21": 0.06}}, {"eV": 0.07, "spin": "both", "filling": 1.0, "share_on_the_near_atoms": 0.7, "largest_shares": {"Si252": 0.19, "Si17": 0.1, "C34": 0.06, "C18": 0.05}}], "included_correction_for_periodic_images_eV": 0.0, "near_atoms_angstrom": {"Si252": [0.0, 0.0, 0.0], "Si17": [-2.02, 0.72, 0.04], "Si21": [0.01, -2.16, 0.02], "Si3": [1.17, 0.76, -1.65], "Si35": [1.03, 0.73, 1.79], "O213": [0.51, -0.04, -2.93], "N10": [2.73, 0.0, -1.31], "N4": [1.1, 2.5, -1.33], "Si25": [0.09, 3.1, 0.03], "C18": [-1.74, 2.58, 0.07], "C28": [1.83, -2.53, 0.1], "N2": [-2.83, 0.02, -1.35], "C40": [-0.89, -2.56, 1.61], "C8": [-0.85, -2.55, -1.65], "C34": [-2.7, 0.03, 1.64], "C54": [0.03, 0.02, 3.21], "C42": [2.76, 0.04, 1.65]}}, "change of HSE06's formation energy in a cell of twice the area, eV": -0.04, "higher_forms_without_the_electronic_search": {"r²SCAN": [{"eV_higher": 2.07, "net_spin_moment_mu_B": 0, "new_bonds_angstrom": {"Si17–Si252": 2.2, "Si21–Si252": 2.19, "Si35–Si252": 2.28, "O213–Si252": 1.78}}]}}], "to_add_to_HSE06's_formation_energies_eV": {"with Si from 4H-SiC that is in equilibrium with the element C": 0.55, "with C from 4H-SiC that is in equilibrium with the element Si": -0.55}, "charges_tried_and_not_held": {"r²SCAN": {"+4": "a hole lay in the stack's own filled states, wholly or in part", "+3": "a hole lay in the stack's own filled states, wholly or in part"}}, "agreement_of_the_functionals": {"formation_energies_of_one_sign": "3 of 3"}, "run_times": ["r²SCAN relaxation in our DFT code, 36 runs (251 atoms): 35 to 1,079 s each on 16 vCPUs (AMD EPYC, Intel Xeon, Intel Xeon 6975P-C, Intel Xeon Platinum 8259CL).", "search of the defect's forms with the learned potential PET-MAD, 2 runs (251 atoms): 293 to 334 s each on 16 vCPUs (AMD EPYC).", "r²SCAN single point with a search for lower states in our DFT code, 8 runs (251 atoms): 76 to 592 s each on 16 vCPUs (AMD EPYC, Intel Xeon, Intel Xeon 6975P-C).", "r²SCAN rough single points on the proposed forms in our DFT code, 5 runs (251 atoms): 16 to 201 s each on 16 vCPUs (AMD EPYC, AMD EPYC 9755, Intel Xeon, Intel Xeon Platinum 8259CL).", "relaxations with a learned potential, and not DFT, 6 runs (251 atoms): 7 to 16 s each on one shared H100.", "r²SCAN single point with a search for lower states in our DFT code (251 atoms): 23 s on one H100.", "HSE06 relaxation in our DFT code (251 atoms): 246 s on 16 vCPUs (AMD EPYC).", "HSE06 single point with a search for lower states in our DFT code (251 atoms): 25 s on one H200.", "HSE06 relaxation in our DFT code, 7 runs (251 to 502 atoms): 12 to 48 s each on one H100.", "HSE06 single point with a search for lower states in our DFT code, 6 runs (251 atoms): 26 to 48 s each on one H100.", "HISS single point with a search for lower states in our DFT code, 3 runs (251 atoms): 41 to 43 s each on one H100.", "HISS single point with a search for lower states in our DFT code (251 atoms): 45 s on one H200.", "TASK single point with a search for lower states in our DFT code, 3 runs (251 atoms): 10 to 14 s each on one H100.", "TASK single point with a search for lower states in our DFT code (251 atoms): 71 s on 16 vCPUs (AMD EPYC).", "r²SCAN relaxation in our DFT code (251 atoms): 10 s on one H100.", "HSE06 relaxation in our DFT code (502 atoms): 31 s on one H200."]}